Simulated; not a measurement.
{"formula": "MnCoSb", "space_group": "P4/nmm", "property": "Mössbauer parameters", "of": {"nucleus": "121Sb"}, "method": {"name": "r²SCAN", "program": "dft", "known_error": "In our tests its isomer shifts missed 16 measured ones by 0.5 mm/s on average, and its quadrupole couplings missed 83 measured ones of various elements, three of them Sb's, by 10% in the median."}, "notes": ["The parameters are for atoms at rest. Velocities are for the γ ray of 37.13 keV. The coupling is eQVzz, for the ground level's tabulated quadrupole moment Q of −543 mb (Stone, IAEA, INDC(NDS)-0833, 2021).", "The hyperfine field rests on the calculated magnetic order, leaves out its orbital and dipolar parts, and isn't given as a value. At Sb in Pd₂MnSb it was 15% too large (Phys. Rev. C 13, OSTI 7362589).", "The isomer shift is against InSb, from the density at the nucleus by a straight line that is fitted to the measured shifts of 16 sites. In our tests that line put InSb itself at +0.47 mm/s, and not at zero. How well it ranks similar crystals hasn't been tested.", "Spin–orbit coupling is left out, which can move the gradients at and beside Sb. In our tests it moved some heavy elements' by next to nothing, and Bi's in Bi₂Se₃ by over half.", "The gradients are those of the magnetic state, whose order, uneven filling of the orbitals or slight distortion can give a site a gradient or an asymmetry that the structure's symmetry forbids.", "The remaining notes are on the crystal's structure and ground state.", "r²SCAN puts the magnetic metals Cr, Fe and Co too low in energy beside many of their compounds, so one that has been made can seem unstable, most of all where that element is among its competing phases.", "r²SCAN can give a metal moments that are too large, or that the real one lacks, and can choose the wrong order.", "r²SCAN's large moments on Mn made several metals' volumes over 5% too large in our tests."], "structure": {"origin_choice": 2, "cell": {"a": 4.102, "c": 5.971}, "sites": [["Mn", "2c", 0.25, 0.25, 0.2533], ["Co", "2a", 0.75, 0.25, 0], ["Sb", "2c", 0.25, 0.25, 0.7317]], "relaxed_in": "r²SCAN", "starting_structure": "a calculated one from the Open Quantum Materials Database"}, "values": {"sites": {"Sb": {"isomer_shift_mm_per_s": 1.29, "quadrupole_coupling_mm_per_s": 3.4, "Vzz_1e21_V_per_m2": -7.75, "asymmetry": 0, "Vzz_axis": "along c (towards a neighbouring Mn)", "contact_hyperfine_field_T": null}}}, "ground_state": {"method": "r²SCAN", "program": "dft", "energy_above_hull_meV_per_atom": 17, "magnetic_order": "ferromagnetic"}, "notes_on_the_results": {"notes": ["At Sb the calculation gives a contact hyperfine field of +53.0 T, counted as positive along the crystal's net spin moment.", "By Löwdin's projections, Sb's valence shell holds 1.69 s and 3.87 p electrons, of which the p orbital along the axis of Vzz holds 1.35 electrons, and the two across it 1.26 each on average. These counts move charge from anions to cations, so they compare only between sites with like neighbours, and to about 0.03 electron. In our tests an imbalance of under 0.2 electron followed the gradient poorly. In a few test crystals an s electron was worth about −19 mm/s of shift, and a p electron +1.", "The remaining notes are on the crystal's structure and ground state.", "The crystal lies 17 meV per atom above another structure of this formula, one from the Materials Project in space group Fm-3m."]}, "run_times": {"this_property": ["r²SCAN single point with electric field gradients, 2 runs (6 atoms, spin-polarised): 42 s (1,792 k-points) and 52 s (3,920 k-points) on 16 vCPUs (Intel Xeon).", "r²SCAN single point (6 atoms, 864 k-points, spin-polarised): 98 s on 4 vCPUs (Intel Xeon).", "Together these used 32 vCPU-minutes."]}}